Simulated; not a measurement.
{"formula": "CoTi3S6", "space_group": "P-31c", "property": "magnetic moments under pressure", "method": {"name": "r²SCAN, from cells of slightly less and more volume with the shape and atoms relaxed, at 0 K", "program": "dft", "known_error": "In our tests of r²SCAN on three strongly magnetic metals, the net moment's fall with pressure was within 12% of the measured one in two of them, but three times too small in YFe₂, and in 29 crystals whose d ln m/d ln V was 1 or more, another meta-GGA found no magnetic order in half, and typically differed by a factor of two in the rest."}, "notes": ["The remaining notes are on the crystal's structure and ground state.", "Without a U, r²SCAN can turn an insulating sulfide or selenide with moments into a metal, as r²SCAN did GaV₄S₈ in our tests, though most such metals had no gap in HSE06 either.", "r²SCAN can give a metal moments that are too large, or that the real one lacks, and can choose the wrong order."], "caution": "The crystal's structure or ground state is in some doubt; see the notes after the results.", "structure": {"cell": {"a": 5.902, "c": 11.38}, "sites": [["Co", "2c", "1/3", "2/3", 0.25], ["Ti", "2b", 0, 0, 0], ["Ti", "4f", "1/3", "2/3", 0.5034], ["S", "12i", 0.0038, 0.3351, 0.1262]], "relaxed_in": "r²SCAN", "starting_structure": "a calculated one from the Open Quantum Materials Database"}, "values": {"log_moment_slope_with_log_volume": 1.38, "hydrostatic_bulk_modulus_GPa": 69.5}, "ground_state": {"method": "r²SCAN", "program": "dft", "energy_above_hull_meV_per_atom": 0, "magnetic_order": "antiferromagnetic", "kind_of_order_is_decided_in_this_method": false}, "notes_on_the_results": {"notes": ["With 2% less and more volume (steps of 0.02 in ln V), and the shape and atoms relaxed, in the same magnetic order, the pressure changes by +1.46 and −1.32 GPa, which is a bulk modulus of 69.5 GPa. Each 1% of volume changes a by 0.28% and c by 0.44%.", "The integral of the spin density's size, which is 0.24 μB per atom, changes by −2.78% when squeezed and by +2.76% when stretched, so d ln m/d ln V is 1.38.", "The remaining notes are on the crystal's structure and ground state.", "The magnetic order is undecided, since the lowest states are too close to rank with confidence."]}, "run_times": {"this_property": ["r²SCAN relaxation in a fixed cell, 7 runs (40 atoms, 144 k-points, spin-polarised): from 91 s (1 step) to 4.2 min (4 steps) on 16 vCPUs (AMD EPYC), summing to 22 min."]}}